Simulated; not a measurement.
{"formula": "RbCr2Cl6", "space_group": "P-31m", "property": "orbital make-up of the electronic states", "method": {"name": "r²SCAN+U+rVV10 (U = 1 eV on Cr), with Löwdin's projections of the states", "program": "our DFT code", "known_error": "In our tests on eleven compounds of Cr to Ni, VASP's U, which acts on other orbitals than our DFT code's, gave the d states 1 to 9 points more of the valence edge, in one made the lowest empty state another band's, and moved the d states' centre up by up to 0.4 eV and the anion's p down by up to 0.6 in the five where those were compared, while another choice of orbitals often changes a share by 10 to 60% of itself."}, "notes": ["Our DFT code projects the states on free atoms' orbitals, made orthogonal by Löwdin's method, and our own script averages over energy, so counts and shares are approximate.", "A shell's centre is the mean energy of the middle 80% of its filled states, over all its element's atoms, and its marks are the means around their 10% and 90% points. Its count includes its share of the bonds, so a formally empty shell has one too.", "Energies are from the valence-band top, and states are counted down to −17 eV. A shell may have gaps between its marks, so its centre is a mean and needn't be a level. Weight in a distant band can pull a mark far out, and the centre too.", "The U lowers the filled states of the shell that it acts on and raises the empty ones, so these figures depend on its size.", "The shares of the highest filled and the lowest empty state are means over any states that are degenerate with them. Those within 0.3 eV can differ, since a flatter band nearby can outweigh that state.", "The rest of the states lies in shells that aren't named, such as most elements' outer s, or in no orbital, as between the atoms. Most metals' empty p shells aren't projected on, so their neighbours' counts and shares take in part of that weight.", "These states are calculated without spin–orbit coupling, which would split Rb 4p.", "The remaining notes are on the crystal's structure and ground state.", "In our tests on five chlorides and bromides, the gap in r²SCAN with a U was up to 1.5 eV too narrow.", "r²SCAN+U+rVV10 can choose the wrong magnetic order, or give one to a crystal that really has none."], "caution": "The crystal's structure or ground state is in some doubt; see the notes after the results.", "structure": {"cell": {"a": 6.308, "c": 7.226}, "sites": [["Rb", "1a", 0, 0, 0], ["Cr", "2d", "1/3", "2/3", 0.5], ["Cl", "6k", 0.3689, 0, 0.3104]], "relaxed_in": "r²SCAN+U+rVV10 (U = 1 eV on Cr)", "starting_structure": "a calculated one from the Alexandria database"}, "values": {"filled_shells": {"Rb 4p": {"electrons_per_atom": 6.0, "centre_eV": -11.08, "lower_mark_eV": -11.1, "upper_mark_eV": -11.0}, "Cr 3d": {"electrons_per_atom": 4.5, "centre_eV": -3.43, "lower_mark_eV": -6.1, "upper_mark_eV": -1.4}, "Cl 3p": {"electrons_per_atom": 5.5, "centre_eV": -4.24, "lower_mark_eV": -5.7, "upper_mark_eV": -2.8}}, "shares_within_0.3_eV_of_the_valence_band_top_percent": {"Cr 3d": 64, "Cl 3p": 30, "the rest": 6}, "shares_within_0.3_eV_of_the_conduction_band_bottom_percent": {"Cr 3d": 60, "Cl 3p": 36, "the rest": 4}, "shares_of_the_highest_filled_state_percent": {"Cr 3d": 63, "Cl 3p": 31, "the rest": 6}, "shares_of_the_lowest_empty_state_percent": {"Cr 3d": 61, "Cl 3p": 35, "the rest": 5}, "other_spins_edge_below_the_valence_band_top_eV": 2.82, "other_spins_edge_above_the_conduction_band_bottom_eV": 2.15, "top_and_bottom_have_opposite_spins": false}, "ground_state": {"method": "r²SCAN+U+rVV10", "program": "our DFT code", "energy_above_hull_meV_per_atom": 52, "magnetic_order": "ferromagnetic", "kind_of_order_is_decided_in_this_method": false}, "notes_on_the_results": {"notes": ["The highest energy at which Rb 4p holds most of the states is −10.99 eV, and the next band begins 4.55 eV above that.", "The remaining notes are on the crystal's structure and ground state.", "The magnetic order is undecided, since the lowest states are too close to rank with confidence.", "In its magnetic order, a distortion strains the crystal by up to 1.5% and shifts atoms by up to 0.08 Å, which is averaged out in the structure that is given.", "The electrons with a U may settle in several states, and this is the lowest that a search found in this cell."]}, "run_times": {"this_property": ["Our DFT code, r²SCAN+U+rVV10 single point with density of states (9 atoms, 144 k-points, 800-point k-mesh for the density of states, spin-polarised): 41 s on 16 vCPUs (AMD EPYC)."]}}